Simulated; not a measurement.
{"material": "amorphous Ge₄₄Sb₂₀Te₃₀Se₆", "nominal_atomic_percent": {"Ge": 44.0, "Sb": 20.0, "Se": 6.0, "Te": 30.0}, "how_its_cells_were_made": "A learned potential (a NEP) cooled 6 melts of about 100 atoms (starting temperature 1200 K) at 0.7 K/ps, under 0.3 GPa, and another, PET-MAD, annealed them. VASP, in r²SCAN+rVV10 without spin, then relaxed each glass's atoms and volume at 0 K. The melts were cooled under a load, which was chosen to bring six trial glasses near their measured densities. So fast a quench leaves more disorder than a real glass has, and the composition may really crystallise or unmix.", "cell": "Number 4 of 6. One cell's values scatter about the glass's.", "atoms_in_the_cell": {"Ge": 44, "Sb": 20, "Se": 6, "Te": 30}, "structure": {"method": "A learned potential's quench, last relaxed in r²SCAN+rVV10 by our DFT code.", "cubic_cell_side_angstrom": 14.359, "positions_angstrom": {"Ge": [[3.43, 2.93, 2.32], [0.58, 10.14, 7.78], [13.08, 7.08, 2.38], [10.3, 2.38, 11.44], [0.14, 11.68, 4.02], [0.94, 12.53, 8.27], [1.5, 2.35, 7.64], [2.31, 9.27, 11.97], [4.18, 11.87, 8.16], [3.04, 9.66, 8.04], [1.61, 6.24, 9.22], [1.68, 4.45, 10.9], [4.64, 1.22, 1.0], [12.13, 3.19, 2.31], [10.22, 8.32, 0.67], [6.61, 11.24, 7.71], [6.64, 9.07, 6.31], [9.5, 5.85, 0.64], [13.19, 13.83, 8.42], [6.56, 12.19, 1.35], [7.08, 8.11, 9.21], [11.94, 0.92, 1.24], [9.52, 1.46, 4.52], [5.21, 6.92, 10.43], [11.01, 0.72, 13.2], [6.75, 0.3, 7.39], [1.25, 3.98, 2.3], [9.86, 0.8, 9.44], [3.1, 8.09, 9.92], [10.65, 6.43, 6.74], [7.3, 9.85, 3.96], [9.07, 8.46, 2.84], [10.16, 9.69, 11.07], [10.42, 1.22, 6.91], [8.25, 5.78, 12.74], [13.3, 8.73, 9.11], [2.19, 5.27, 13.15], [0.43, 4.21, 0.07], [2.61, 4.66, 7.62], [13.73, 1.92, 8.82], [14.01, 3.19, 3.94], [7.09, 0.56, 1.34], [4.01, 10.97, 3.75], [13.96, 3.14, 10.96]], "Sb": [[9.21, 11.86, 0.6], [12.76, 8.57, 11.72], [7.82, 3.15, 12.17], [5.33, 12.93, 12.02], [0.94, 1.25, 5.24], [11.13, 12.79, 9.85], [12.34, 5.23, 0.52], [3.93, 2.88, 10.88], [12.76, 9.24, 0.84], [3.69, 2.09, 4.84], [11.1, 7.49, 4.22], [7.17, 4.35, 4.65], [1.15, 6.44, 3.45], [2.75, 13.16, 10.24], [4.68, 4.35, 13.81], [5.8, 6.87, 13.06], [3.62, 1.06, 8.66], [11.53, 10.18, 5.17], [14.24, 9.29, 5.4], [1.78, 12.58, 0.39]], "Se": [[4.62, 5.0, 1.97], [12.38, 11.16, 2.6], [7.09, 12.21, 3.82], [13.74, 6.45, 8.46], [14.02, 5.21, 5.26], [7.48, 0.52, 9.76]], "Te": [[5.05, 4.69, 8.92], [10.91, 8.99, 7.91], [8.45, 2.79, 0.54], [5.49, 9.39, 2.09], [10.19, 3.99, 3.97], [10.32, 13.98, 2.86], [12.32, 13.78, 5.99], [7.76, 2.92, 7.16], [0.16, 10.77, 11.95], [3.54, 13.54, 2.41], [8.73, 12.61, 6.99], [14.34, 1.95, 13.23], [6.93, 1.33, 3.96], [1.72, 10.32, 2.3], [7.43, 6.52, 2.24], [4.15, 10.71, 13.29], [12.83, 13.56, 12.02], [0.03, 0.1, 1.91], [4.06, 8.48, 5.9], [8.61, 9.57, 13.37], [9.24, 7.03, 10.56], [6.93, 10.58, 10.24], [3.46, 0.53, 13.11], [7.93, 6.55, 6.56], [11.77, 4.51, 11.2], [3.73, 4.92, 5.28], [12.0, 3.3, 7.36], [2.61, 12.83, 6.2], [8.83, 13.59, 12.81], [2.0, 7.69, 14.02]]}}, "density": {"method": "The volume that VASP's r²SCAN+rVV10 gave after the learned potential's quench.", "known_error": "It was about 4% under the measured density in 32 chalcogenide glasses and films.", "g_per_cm3": 5.57}, "thermal_conductivity": {"method": "Calculated by the harmonic theory of Allen and Feldman, in r²SCAN+rVV10 without spin, by our plane-wave PAW DFT code. That relaxed the cell's atoms again at its volume, to 0.003 eV/Å, and found its force constants by perturbation theory, at 300 eV and Γ. They were interpolated to 4×4×4 wavevectors. The long-ranged forces of the Born charges are left out in this cell, where the filled and empty levels at that k-point, which may be a defect's, lie within 0.5 eV, and the levels there are smeared by 0.05 eV. A mode's diffusivity sums its couplings to the others by the heat flux, and we gave that sum's delta function a Gaussian's standard deviation of 0.35 meV, which is four spacings of the lower half of the modes. The modes have Bose–Einstein statistics, and the structure is frozen at every temperature. Anharmonicity, the long free paths of sound waves, any electrons' heat and a film's interfaces are left out.", "known_error": "It usually reads low, and it failed its check on changes. For about 35 chalcogenide glasses and films at room temperature, it gave a median of about 0.75 of the measured value, and 0.6 to 1.15 for eight in ten. Most bulk selenides read about 0.7, as did Ge₂Sb₂Te₅, the best-measured film, while one laboratory's films and two Te-rich glasses mostly read high. It followed the changes among bulk Ge–Ga–Se glasses, but among like tellurides it did worse than assuming none. Other temperatures are unchecked, and many such glasses soften or crystallise below 600 K.", "at_300_k_w_per_m_k": 0.186, "along_x_y_and_z_at_300_k_w_per_m_k": [0.179, 0.187, 0.194], "by_temperature_w_per_m_k": {"100 K": 0.172, "150 K": 0.181, "200 K": 0.184, "250 K": 0.186, "300 K": 0.186, "400 K": 0.187, "500 K": 0.188, "600 K": 0.188}}, "run_times": ["r²SCAN+rVV10 relaxation, perturbation theory and Allen–Feldman sums in our DFT code (100 atoms): 1,019 s on 16 vCPUs (AMD EPYC)."]}